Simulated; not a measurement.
{"formula": "Sr2Pt2Ge", "space_group": "Fdd2", "property": "surface energy and work function", "of": {"face": "(0 1 0)", "termination": "half a plane of Ge, with Sr at 0.75 Å beneath it as cut"}, "method": {"name": "r²SCAN on a slab", "program": "dft", "known_error": "In our r²SCAN tests, work functions were 0.2 eV too low on average and up to 0.7 (37 faces of 16 crystals), and five elements' mean surface energies within 21% of measurement; compounds' are untested."}, "notes": ["The surface stress is rough: in our test on one face of a metal, it went from 0.8 to 1.9 N/m with the mesh and the thickness.", "The cut leaves half of one plane on each side, and a face that ends in a whole plane can have very different values.", "The slab is bare and stoichiometric. A learned potential (PET-OMat) chose its cut and starting positions, from which r²SCAN relaxed it. A reconstruction may have been missed, and no other thickness was tried.", "The values leave out spin–orbit coupling."], "structure": {"cell": {"a": 10.074, "b": 15.968, "c": 5.889}, "sites": [["Sr", "16b", 0.0831, 0.203, 0], ["Pt", "16b", 0.0913, 0.1269, 0.4989], ["Ge", "8a", 0, 0, 0.2857]], "relaxed_in": "r²SCAN", "starting_structure": "a guess, made by putting other elements into another crystal's structure, and relaxing or resizing it with learned potentials", "slab": {"atoms": 40, "thickness_A": 16.0, "surface_cell": {"a": 5.89, "b": 10.07, "gamma": 90.0}}}, "values": {"surface_energy_J_per_m2": 0.87, "work_function_eV": 2.61, "tensile_surface_stress_averaged_over_directions_N_per_m": 1.4, "outer_atoms_move_out_from_slab_middle_A": {"Ge": -0.23}}, "ground_state": {"method": "r²SCAN", "program": "dft", "energy_above_hull_meV_per_atom": 18, "magnetic_order": "none"}, "notes_on_the_results": {"notes": ["The cut breaks 13.5 Sr–Pt (3.24 Å), 10.1 Sr–Ge (3.30 to 3.65 Å), 10.1 Sr–Sr (3.68 to 3.71 Å) and 6.7 Pt–Ge (2.54 to 2.55 Å) bonds per nm², besides 3.4 Sr–Ge (3.75 Å) contacts, for the two new faces together.", "Another cut of this face gives 0.88 J/m², as the mean of its two sides."]}, "run_times": {"this_property": ["The learned potential PET-OMat, first guess at the structure, which DFT may not use (10 atoms): 10 s on 4 vCPUs (AMD EPYC).", "The learned potential PET-OMat, screening and relaxations of candidate slabs, 3 runs (at most 112 atoms): from 51 s (1 face) to 3.1 min (13 faces) on 16 vCPUs, summing to 4.9 min.", "r²SCAN relaxation in a fixed cell, 7 runs (cell with vacuum): from 50 s (20 atoms, 49 k-points, 6 steps) to 4.4 min (60 atoms, 20 k-points, 6 steps) on 16 vCPUs, summing to 17 min.", "r²SCAN single point, 14 runs: from 36 s (10 atoms, 900 k-points) to 7.5 min (60 atoms, 30 k-points, cell with vacuum) on 16 vCPUs, summing to 37 min.", "Together these used 16 vCPU-hours.", "These runs were for 7 cuts of its faces together."]}}